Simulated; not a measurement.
{"material": "amorphous Nb₀.₆Ta₀.₄O₂.₅ on 4H-SiC", "family": "amorphous insulators on GaN and silicon carbide", "design": {"channel": "4H-SiC", "host": "Nb", "guest": "Ta", "share": 0.4, "nitrogen": 0}, "what": "one periodic stack of amorphous Nb₀.₆Ta₀.₄O₂.₅ and 4H-SiC(0001), with two interfaces", "formula": "Nb17Ta11C120H24O82Si120", "method": "Quenched from the melt with the learned potential PET-MAD, and partly relaxed in r²SCAN with the channel's inner planes held. The barriers use this stack's line-up, HSE06 edges for the channel, and dielectric-dependent PBE0 edges for the vibrating glass. The channel is two mirrored halves, whose backs are capped with hydrogen and face each other across a gap.", "check_against_measurements": {"summary": "Barriers for holes were compared with 18 photoemission values from three groups, mostly of simple oxides on GaN. A change of insulator within one group's values was 0.63 eV off, against 1.03 eV for predicting no change, but among the metal oxides alone it was hardly better than predicting no change. Barriers for electrons failed the same check (1.6 eV off, no better than no change), and oxynitrides, the interface's own dipole and the other properties are unchecked.", "properties": {"barrier for holes": {"bar": "missed, with an error in a change of 0.63 eV, where 0.5 was allowed and predicting no change gives 1.03", "least_change_taken_as_resolved": "0.65 eV"}}, "failed": {"barrier for electrons": "an error in a change of 1.63 eV, against a bar of 0.50 and 1.60 for predicting no change"}}, "known_limit": "Against 12 measured cases on GaN and SiC, ten of this method's conduction edges were within about 0.8 eV, as often high as low. MgO's was about 3 eV too low, and that of an oxide of Al and Ti 1.5 eV too high. So a change in the barrier for electrons between insulators was no better than predicting none.", "caveats": ["By our own rule, a cell is partly crystallised if its cations' strongest Bragg peak is over half a perfect crystal's. Glassy ones have 0.15 to 0.4 of it, and some lie between.", "The hybrid's gaps of these glasses can miss those of real films by about 2 eV either way. Silica's is 9.9 eV against a measured 8.9 (Afanas'ev and Stesmans, 2000), and MgO's barriers on GaN are 2.3 eV for holes and 0.1 for electrons, against a measured 1.2 and 2.8 (Supardan and colleagues, 2019)."], "quench_ps": 13.8, "partly_crystallised": false, "strongest_bragg_peak_of_the_cations": 0.261, "barriers_ev": {"electrons": -0.129, "holes": 2.047}, "r2scan_gap_at_one_k_point_ev": 1.815, "largest_force_left_ev_angstrom": 0.105, "structure_from_learned_potential": {"lattice_angstrom": [[9.228, 5.328, 0.0], [-9.228, 5.328, 0.0], [0.0, 0.0, 49.374]], "sites_fractional": [["Si", 0.0014, 0.5009, 0.5554], ["Si", 0.1663, 0.8354, 0.5554], ["Si", 0.0025, 0.0012, 0.5554], ["Si", 0.1666, 0.3349, 0.5553], ["Si", 0.3304, 0.6661, 0.5554], ["Si", 0.3366, 0.1667, 0.5553], ["Si", 0.5024, 0.5001, 0.5554], ["Si", 0.6662, 0.8353, 0.5549], ["Si", 0.502, 0.0012, 0.5549], ["Si", 0.6666, 0.3338, 0.555], ["Si", 0.8313, 0.666, 0.5555], ["Si", 0.8358, 0.1665, 0.555], ["C", 0.166, 0.6687, 0.5423], ["C", 0.3347, 0.0, 0.5424], ["C", 0.1693, 0.1683, 0.5429], ["C", 0.3343, 0.5005, 0.543], ["C", 0.4983, 0.8331, 0.5426], ["C", 0.5003, 0.3329, 0.542], ["C", 0.6666, 0.6685, 0.5424], ["C", 0.8356, 0.0002, 0.5423], ["C", 0.6689, 0.1676, 0.5425], ["C", 0.8337, 0.5001, 0.5428], ["C", 0.999, 0.8333, 0.5428], ["C", 0.0003, 0.3336, 0.5421], ["Si", 0.1665, 0.6672, 0.5043], ["Si", 0.3336, 0.9999, 0.5042], ["Si", 0.1673, 0.1672, 0.5044], ["Si", 0.3335, 0.5, 0.5045], ["Si", 0.4993, 0.8331, 0.5042], ["Si", 0.4998, 0.3331, 0.5041], ["Si", 0.6666, 0.6671, 0.5043], ["Si", 0.8339, 0.9999, 0.5041], ["Si", 0.6672, 0.167, 0.5042], ["Si", 0.8334, 0.4999, 0.5044], ["Si", 0.9995, 0.8332, 0.5044], ["Si", 0.9999, 0.3333, 0.5041], ["C", 0.1667, 0.5, 0.4914], ["C", 0.3333, 0.8333, 0.4914], ["C", 0.1667, 1.0, 0.4914], ["C", 0.3333, 0.3333, 0.4914], ["C", 0.5, 0.6667, 0.4914], ["C", 0.5, 0.1667, 0.4914], ["C", 0.6667, 0.5, 0.4914], ["C", 0.8333, 0.8333, 0.4914], ["C", 0.6667, 1.0, 0.4914], ["C", 0.8333, 0.3333, 0.4914], ["C", 0.0, 0.6667, 0.4914], ["C", 0.0, 0.1667, 0.4914], ["Si", 0.1667, 0.5, 0.453], ["Si", 0.3333, 0.8333, 0.453], ["Si", 0.1667, 1.0, 0.453], ["Si", 0.3333, 0.3333, 0.453], ["Si", 0.5, 0.6667, 0.453], ["Si", 0.5, 0.1667, 0.453], ["Si", 0.6667, 0.5, 0.453], ["Si", 0.8333, 0.8333, 0.453], ["Si", 0.6667, 1.0, 0.453], ["Si", 0.8333, 0.3333, 0.453], ["Si", 0.0, 0.6667, 0.453], ["Si", 0.0, 0.1667, 0.453], ["C", 0.1667, 0.6667, 0.4403], ["C", 0.3333, 0.0, 0.4403], ["C", 0.1667, 0.1667, 0.4403], ["C", 0.3333, 0.5, 0.4403], ["C", 0.5, 0.8333, 0.4403], ["C", 0.5, 0.3333, 0.4403], ["C", 0.6667, 0.6667, 0.4403], ["C", 0.8333, 0.0, 0.4403], ["C", 0.6667, 0.1667, 0.4403], ["C", 0.8333, 0.5, 0.4403], ["C", 0.0, 0.8333, 0.4403], ["C", 0.0, 0.3333, 0.4403], ["Si", 0.1667, 0.6667, 0.402], ["Si", 0.3333, 0.0, 0.402], ["Si", 0.1667, 0.1667, 0.402], ["Si", 0.3333, 0.5, 0.402], ["Si", 0.5, 0.8333, 0.402], ["Si", 0.5, 0.3333, 0.402], ["Si", 0.6667, 0.6667, 0.402], ["Si", 0.8333, 0.0, 0.402], ["Si", 0.6667, 0.1667, 0.402], ["Si", 0.8333, 0.5, 0.402], ["Si", 0.0, 0.8333, 0.402], ["Si", 0.0, 0.3333, 0.402], ["C", 1.0, 0.5, 0.3894], ["C", 0.1667, 0.8333, 0.3894], ["C", 0.0, 0.0, 0.3894], ["C", 0.1667, 0.3333, 0.3894], ["C", 0.3333, 0.6667, 0.3894], ["C", 0.3333, 0.1667, 0.3894], ["C", 0.5, 0.5, 0.3894], ["C", 0.6667, 0.8333, 0.3894], ["C", 0.5, 1.0, 0.3894], ["C", 0.6667, 0.3333, 0.3894], ["C", 0.8333, 0.6667, 0.3894], ["C", 0.8333, 0.1667, 0.3894], ["Si", 1.0, 0.5, 0.3511], ["Si", 0.1667, 0.8333, 0.3511], ["Si", 0.0, 0.0, 0.3511], ["Si", 0.1667, 0.3333, 0.3511], ["Si", 0.3333, 0.6667, 0.3511], ["Si", 0.3333, 0.1667, 0.3511], ["Si", 0.5, 0.5, 0.3511], ["Si", 0.6667, 0.8333, 0.3511], ["Si", 0.5, 1.0, 0.3511], ["Si", 0.6667, 0.3333, 0.3511], ["Si", 0.8333, 0.6667, 0.3511], ["Si", 0.8333, 0.1667, 0.3511], ["C", 0.1667, 0.6667, 0.3383], ["C", 0.3333, 0.0, 0.3383], ["C", 0.1667, 0.1667, 0.3383], ["C", 0.3333, 0.5, 0.3383], ["C", 0.5, 0.8333, 0.3383], ["C", 0.5, 0.3333, 0.3383], ["C", 0.6667, 0.6667, 0.3383], ["C", 0.8333, 0.0, 0.3383], ["C", 0.6667, 0.1667, 0.3383], ["C", 0.8333, 0.5, 0.3383], ["C", 0.0, 0.8333, 0.3383], ["C", 0.0, 0.3333, 0.3383], ["H", 0.1667, 0.6667, 0.3166], ["H", 0.3333, 0.0, 0.3166], ["H", 0.1667, 0.1667, 0.3166], ["H", 0.3333, 0.5, 0.3166], ["H", 0.5, 0.8333, 0.3166], ["H", 0.5, 0.3333, 0.3166], ["H", 0.6667, 0.6667, 0.3166], ["H", 0.8333, 0.0, 0.3166], ["H", 0.6667, 0.1667, 0.3166], ["H", 0.8333, 0.5, 0.3166], ["H", 0.0, 0.8333, 0.3166], ["H", 0.0, 0.3333, 0.3166], ["Si", 0.0025, 0.5019, 0.0004], ["Si", 0.1656, 0.8354, 0.0017], ["Si", 0.0, 0.998, 0.999], ["Si", 0.1634, 0.3331, 0.9995], ["Si", 0.3343, 0.671, 0.0005], ["Si", 0.3304, 0.1721, 0.9992], ["Si", 0.507, 0.5032, 0.9986], ["Si", 0.6657, 0.8372, 0.9998], ["Si", 0.4981, 0.0029, 0.0009], ["Si", 0.667, 0.339, 0.0007], ["Si", 0.8377, 0.6707, 0.0001], ["Si", 0.835, 0.1739, 0.9984], ["C", 0.1673, 0.6688, 0.0132], ["C", 0.3327, 0.0049, 0.0124], ["C", 0.1635, 0.167, 0.0126], ["C", 0.3355, 0.5012, 0.0109], ["C", 0.5008, 0.837, 0.0136], ["C", 0.4989, 0.3353, 0.0128], ["C", 0.6696, 0.6713, 0.012], ["C", 0.8342, 0.004, 0.011], ["C", 0.6668, 0.1701, 0.012], ["C", 0.8358, 0.5035, 0.013], ["C", 0.9995, 0.835, 0.0137], ["C", 0.0004, 0.3355, 0.0131], ["Si", 0.1666, 0.6667, 0.0512], ["Si", 0.3333, 0.0013, 0.0509], ["Si", 0.1659, 0.1666, 0.0507], ["Si", 0.3339, 0.4998, 0.0502], ["Si", 0.5004, 0.8339, 0.0513], ["Si", 0.4994, 0.3336, 0.0509], ["Si", 0.6671, 0.6675, 0.0507], ["Si", 0.8337, 0.001, 0.0502], ["Si", 0.667, 0.1673, 0.0507], ["Si", 0.834, 0.5008, 0.0511], ["Si", 0.9995, 0.8336, 0.0513], ["Si", 1.0, 0.3333, 0.051], ["C", 0.1667, 0.5, 0.0636], ["C", 0.3333, 0.8333, 0.0636], ["C", 0.1667, 1.0, 0.0636], ["C", 0.3333, 0.3333, 0.0636], ["C", 0.5, 0.6667, 0.0636], ["C", 0.5, 0.1667, 0.0636], ["C", 0.6667, 0.5, 0.0636], ["C", 0.8333, 0.8333, 0.0636], ["C", 0.6667, 1.0, 0.0636], ["C", 0.8333, 0.3333, 0.0636], ["C", 0.0, 0.6667, 0.0636], ["C", 0.0, 0.1667, 0.0636], ["Si", 0.1667, 0.5, 0.102], ["Si", 0.3333, 0.8333, 0.102], ["Si", 0.1667, 1.0, 0.102], ["Si", 0.3333, 0.3333, 0.102], ["Si", 0.5, 0.6667, 0.102], ["Si", 0.5, 0.1667, 0.102], ["Si", 0.6667, 0.5, 0.102], ["Si", 0.8333, 0.8333, 0.102], ["Si", 0.6667, 1.0, 0.102], ["Si", 0.8333, 0.3333, 0.102], ["Si", 0.0, 0.6667, 0.102], ["Si", 0.0, 0.1667, 0.102], ["C", 0.1667, 0.6667, 0.1148], ["C", 0.3333, 0.0, 0.1148], ["C", 0.1667, 0.1667, 0.1148], ["C", 0.3333, 0.5, 0.1148], ["C", 0.5, 0.8333, 0.1148], ["C", 0.5, 0.3333, 0.1148], ["C", 0.6667, 0.6667, 0.1148], ["C", 0.8333, 0.0, 0.1148], ["C", 0.6667, 0.1667, 0.1148], ["C", 0.8333, 0.5, 0.1148], ["C", 0.0, 0.8333, 0.1148], ["C", 0.0, 0.3333, 0.1148], ["Si", 0.1667, 0.6667, 0.153], ["Si", 0.3333, 0.0, 0.153], ["Si", 0.1667, 0.1667, 0.153], ["Si", 0.3333, 0.5, 0.153], ["Si", 0.5, 0.8333, 0.153], ["Si", 0.5, 0.3333, 0.153], ["Si", 0.6667, 0.6667, 0.153], ["Si", 0.8333, 0.0, 0.153], ["Si", 0.6667, 0.1667, 0.153], ["Si", 0.8333, 0.5, 0.153], ["Si", 0.0, 0.8333, 0.153], ["Si", 0.0, 0.3333, 0.153], ["C", 1.0, 0.5, 0.1656], ["C", 0.1667, 0.8333, 0.1656], ["C", 0.0, 0.0, 0.1656], ["C", 0.1667, 0.3333, 0.1656], ["C", 0.3333, 0.6667, 0.1656], ["C", 0.3333, 0.1667, 0.1656], ["C", 0.5, 0.5, 0.1656], ["C", 0.6667, 0.8333, 0.1656], ["C", 0.5, 1.0, 0.1656], ["C", 0.6667, 0.3333, 0.1656], ["C", 0.8333, 0.6667, 0.1656], ["C", 0.8333, 0.1667, 0.1656], ["Si", 1.0, 0.5, 0.204], ["Si", 0.1667, 0.8333, 0.204], ["Si", 0.0, 0.0, 0.204], ["Si", 0.1667, 0.3333, 0.204], ["Si", 0.3333, 0.6667, 0.204], ["Si", 0.3333, 0.1667, 0.204], ["Si", 0.5, 0.5, 0.204], ["Si", 0.6667, 0.8333, 0.204], ["Si", 0.5, 1.0, 0.204], ["Si", 0.6667, 0.3333, 0.204], ["Si", 0.8333, 0.6667, 0.204], ["Si", 0.8333, 0.1667, 0.204], ["C", 0.1667, 0.6667, 0.2168], ["C", 0.3333, 0.0, 0.2168], ["C", 0.1667, 0.1667, 0.2168], ["C", 0.3333, 0.5, 0.2168], ["C", 0.5, 0.8333, 0.2168], ["C", 0.5, 0.3333, 0.2168], ["C", 0.6667, 0.6667, 0.2168], ["C", 0.8333, 0.0, 0.2168], ["C", 0.6667, 0.1667, 0.2168], ["C", 0.8333, 0.5, 0.2168], ["C", 0.0, 0.8333, 0.2168], ["C", 0.0, 0.3333, 0.2168], ["H", 0.1667, 0.6667, 0.2384], ["H", 0.3333, 0.0, 0.2384], ["H", 0.1667, 0.1667, 0.2384], ["H", 0.3333, 0.5, 0.2384], ["H", 0.5, 0.8333, 0.2384], ["H", 0.5, 0.3333, 0.2384], ["H", 0.6667, 0.6667, 0.2384], ["H", 0.8333, 0.0, 0.2384], ["H", 0.6667, 0.1667, 0.2384], ["H", 0.8333, 0.5, 0.2384], ["H", 0.0, 0.8333, 0.2384], ["H", 0.0, 0.3333, 0.2384], ["O", 0.6256, 0.6548, 0.6333], ["O", 0.864, 0.6748, 0.6947], ["O", 0.9615, 0.5067, 0.6856], ["Ta", 0.6714, 0.5353, 0.6152], ["O", 0.0917, 0.2371, 0.8672], ["O", 0.8167, 0.6542, 0.5884], ["O", 0.5186, 0.0164, 0.5884], ["O", 0.1534, 0.8341, 0.9689], ["O", 0.887, 0.5444, 0.7446], ["O", 0.7683, 0.7928, 0.7445], ["O", 0.7869, 0.7294, 0.846], ["Ta", 0.9937, 0.6615, 0.6624], ["O", 0.1784, 0.8194, 0.6828], ["O", 0.1448, 0.1417, 0.6319], ["Ta", 0.427, 0.3553, 0.6995], ["O", 0.9218, 0.8968, 0.8872], ["Nb", 0.3203, 0.5831, 0.7244], ["Nb", 0.0374, 0.8335, 0.9402], ["O", 0.3452, 0.1545, 0.5887], ["O", 0.3745, 0.6726, 0.6904], ["O", 0.887, 0.0181, 0.8413], ["O", 0.8289, 0.5642, 0.6402], ["Nb", 0.8775, 0.6953, 0.8766], ["O", 0.4564, 0.4777, 0.6728], ["O", 0.7414, 0.2594, 0.7183], ["Ta", 0.1664, 0.5301, 0.6149], ["O", 0.1533, 0.3366, 0.5886], ["O", 0.6131, 0.6278, 0.9197], ["O", 0.1589, 0.7732, 0.9203], ["Ta", 0.9491, 0.3573, 0.9387], ["O", 0.0102, 0.4961, 0.9673], ["O", 0.3657, 0.2445, 0.862], ["Nb", 0.8146, 0.8255, 0.7055], ["O", 0.6007, 0.9565, 0.8398], ["O", 0.3175, 0.1877, 0.9664], ["Ta", 0.6614, 0.9847, 0.6148], ["O", 0.5732, 0.962, 0.9158], ["O", 0.4005, 0.0129, 0.7249], ["O", 0.1512, 0.5491, 0.7322], ["Ta", 0.4978, 0.8466, 0.9469], ["O", 0.2931, 0.3333, 0.916], ["Nb", 0.1866, 0.2025, 0.9399], ["O", 0.3785, 0.6955, 0.9182], ["O", 0.7397, 0.4916, 0.8725], ["O", 0.6064, 0.0139, 0.7596], ["O", 0.1624, 0.8531, 0.5884], ["O", 0.6898, 0.8449, 0.7963], ["Nb", 0.8198, 0.4768, 0.7137], ["O", 0.6616, 0.8543, 0.5876], ["O", 0.3112, 0.6547, 0.5882], ["O", 0.6624, 0.7714, 0.6804], ["O", 0.034, 0.8471, 0.6409], ["O", 0.0064, 0.9816, 0.966], ["Nb", 0.491, 0.677, 0.6578], ["O", 0.6485, 0.8412, 0.9661], ["O", 0.4576, 0.7032, 0.7523], ["Ta", 0.5606, 0.9874, 0.8759], ["O", 0.1367, 0.014, 0.9228], ["O", 0.8362, 0.0322, 0.6328], ["O", 0.1232, 0.6421, 0.638], ["O", 0.0462, 0.6841, 0.8715], ["O", 0.5305, 0.0175, 0.6833], ["Nb", 0.0094, 0.1785, 0.6159], ["Nb", 0.7199, 0.8654, 0.835], ["Nb", 0.2863, 0.3778, 0.8573], ["O", 0.0166, 0.5024, 0.588], ["O", 0.6452, 0.1431, 0.6308], ["O", 0.5, 0.4998, 0.8713], ["O", 0.6729, 0.3666, 0.9682], ["O", 0.7804, 0.0986, 0.8824], ["O", 0.1483, 0.3214, 0.9663], ["O", 0.8489, 0.6737, 0.9664], ["Nb", 0.1557, 0.9763, 0.6168], ["O", 0.6112, 0.8024, 0.8747], ["Nb", 0.9424, 0.0867, 0.8861], ["O", 0.6537, 0.3312, 0.5882], ["Nb", 0.643, 0.8547, 0.7593], ["O", 0.4895, 0.9918, 0.9674], ["O", 0.3391, 0.0345, 0.6357], ["Nb", 0.612, 0.0657, 0.7213], ["O", 0.9936, 0.1851, 0.9212], ["O", 0.5429, 0.5111, 0.9659], ["O", 0.8383, 0.1525, 0.5883], ["O", 0.0361, 0.3436, 0.6328], ["Nb", 0.6851, 0.5025, 0.9414], ["Nb", 0.3454, 0.9914, 0.6886], ["O", 0.5507, 0.3541, 0.9166], ["O", 0.2924, 0.4094, 0.8234], ["Ta", 0.1983, 0.6703, 0.8943], ["O", 0.3202, 0.3998, 0.724], ["O", 0.02, 0.0152, 0.5889], ["O", 0.5453, 0.3471, 0.6334], ["O", 0.8109, 0.3911, 0.9265], ["O", 0.608, 0.4162, 0.7136], ["O", 0.8724, 0.6733, 0.9177], ["O", 0.3611, 0.8459, 0.8772], ["O", 0.2931, 0.5561, 0.8742], ["O", 0.5673, 0.1682, 0.8738], ["O", 0.088, 0.4871, 0.912], ["Ta", 0.548, 0.334, 0.8794], ["Ta", 0.5086, 0.1811, 0.6149], ["O", 0.3249, 0.5523, 0.6366], ["O", 0.3352, 0.1652, 0.6856], ["O", 0.5205, 0.4982, 0.5879], ["O", 0.9691, 0.9844, 0.698], ["O", 0.524, 0.846, 0.6382], ["Nb", 0.492, 0.6387, 0.8948], ["O", 0.6981, 0.9488, 0.7198], ["O", 0.8423, 0.1994, 0.9658], ["O", 0.3428, 0.6913, 0.9679]]}, "structure_after_r2scan": {"lattice_angstrom": [[9.228, 5.328, 0.0], [-9.228, 5.328, 0.0], [0.0, 0.0, 49.374]], "sites_fractional": [["Si", 0.0004, 0.4994, 0.555], ["Si", 0.166, 0.834, 0.555], ["Si", 0.0018, 0.9997, 0.5552], ["Si", 0.1659, 0.3336, 0.5551], ["Si", 0.3301, 0.6649, 0.555], ["Si", 0.3359, 0.1652, 0.5551], ["Si", 0.5014, 0.4987, 0.5551], ["Si", 0.6657, 0.8337, 0.5545], ["Si", 0.5014, 0.9999, 0.5546], ["Si", 0.6661, 0.3329, 0.5547], ["Si", 0.831, 0.6647, 0.5551], ["Si", 0.8353, 0.1651, 0.5549], ["C", 0.1655, 0.6676, 0.5422], ["C", 0.3343, 0.9989, 0.5423], ["C", 0.1689, 0.1672, 0.5431], ["C", 0.3338, 0.4992, 0.5429], ["C", 0.4979, 0.8319, 0.5425], ["C", 0.4996, 0.3317, 0.542], ["C", 0.6661, 0.6672, 0.5423], ["C", 0.8351, 0.999, 0.5422], ["C", 0.6686, 0.1668, 0.5426], ["C", 0.8332, 0.499, 0.5427], ["C", 0.9985, 0.8321, 0.5427], ["C", 0.9997, 0.3324, 0.5421], ["Si", 0.1664, 0.667, 0.5041], ["Si", 0.3336, 0.9996, 0.5041], ["Si", 0.1673, 0.167, 0.5044], ["Si", 0.3334, 0.4997, 0.5044], ["Si", 0.4991, 0.8328, 0.5041], ["Si", 0.4996, 0.3328, 0.504], ["Si", 0.6665, 0.6669, 0.5042], ["Si", 0.8339, 0.9997, 0.5041], ["Si", 0.6673, 0.1669, 0.5041], ["Si", 0.8333, 0.4996, 0.5043], ["Si", 0.9993, 0.8329, 0.5043], ["Si", 0.9997, 0.333, 0.5041], ["C", 0.1667, 0.5, 0.4914], ["C", 0.3333, 0.8333, 0.4914], ["C", 0.1667, 1.0, 0.4914], ["C", 0.3333, 0.3333, 0.4914], ["C", 0.5, 0.6667, 0.4914], ["C", 0.5, 0.1667, 0.4914], ["C", 0.6667, 0.5, 0.4914], ["C", 0.8333, 0.8333, 0.4914], ["C", 0.6667, 1.0, 0.4914], ["C", 0.8333, 0.3333, 0.4914], ["C", 0.0, 0.6667, 0.4914], ["C", 0.0, 0.1667, 0.4914], ["Si", 0.1667, 0.5, 0.453], ["Si", 0.3333, 0.8333, 0.453], ["Si", 0.1667, 1.0, 0.453], ["Si", 0.3333, 0.3333, 0.453], ["Si", 0.5, 0.6667, 0.453], ["Si", 0.5, 0.1667, 0.453], ["Si", 0.6667, 0.5, 0.453], ["Si", 0.8333, 0.8333, 0.453], ["Si", 0.6667, 1.0, 0.453], ["Si", 0.8333, 0.3333, 0.453], ["Si", 0.0, 0.6667, 0.453], ["Si", 0.0, 0.1667, 0.453], ["C", 0.1667, 0.6667, 0.4403], ["C", 0.3333, 0.0, 0.4403], ["C", 0.1667, 0.1667, 0.4403], ["C", 0.3333, 0.5, 0.4403], ["C", 0.5, 0.8333, 0.4403], ["C", 0.5, 0.3333, 0.4403], ["C", 0.6667, 0.6667, 0.4403], ["C", 0.8333, 0.0, 0.4403], ["C", 0.6667, 0.1667, 0.4403], ["C", 0.8333, 0.5, 0.4403], ["C", 0.0, 0.8333, 0.4403], ["C", 0.0, 0.3333, 0.4403], ["Si", 0.1667, 0.6667, 0.402], ["Si", 0.3333, 0.0, 0.402], ["Si", 0.1667, 0.1667, 0.402], ["Si", 0.3333, 0.5, 0.402], ["Si", 0.5, 0.8333, 0.402], ["Si", 0.5, 0.3333, 0.402], ["Si", 0.6667, 0.6667, 0.402], ["Si", 0.8333, 0.0, 0.402], ["Si", 0.6667, 0.1667, 0.402], ["Si", 0.8333, 0.5, 0.402], ["Si", 0.0, 0.8333, 0.402], ["Si", 0.0, 0.3333, 0.402], ["C", 1.0, 0.5, 0.3894], ["C", 0.1667, 0.8333, 0.3894], ["C", 0.0, 0.0, 0.3894], ["C", 0.1667, 0.3333, 0.3894], ["C", 0.3333, 0.6667, 0.3894], ["C", 0.3333, 0.1667, 0.3894], ["C", 0.5, 0.5, 0.3894], ["C", 0.6667, 0.8333, 0.3894], ["C", 0.5, 1.0, 0.3894], ["C", 0.6667, 0.3333, 0.3894], ["C", 0.8333, 0.6667, 0.3894], ["C", 0.8333, 0.1667, 0.3894], ["Si", 1.0, 0.5, 0.3511], ["Si", 0.1667, 0.8333, 0.3511], ["Si", 0.0, 0.0, 0.3511], ["Si", 0.1667, 0.3333, 0.3511], ["Si", 0.3333, 0.6667, 0.3511], ["Si", 0.3333, 0.1667, 0.3511], ["Si", 0.5, 0.5, 0.3511], ["Si", 0.6667, 0.8333, 0.3511], ["Si", 0.5, 1.0, 0.3511], ["Si", 0.6667, 0.3333, 0.3511], ["Si", 0.8333, 0.6667, 0.3511], ["Si", 0.8333, 0.1667, 0.3511], ["C", 0.1667, 0.6667, 0.3383], ["C", 0.3333, 0.0, 0.3383], ["C", 0.1667, 0.1667, 0.3383], ["C", 0.3333, 0.5, 0.3383], ["C", 0.5, 0.8333, 0.3383], ["C", 0.5, 0.3333, 0.3383], ["C", 0.6667, 0.6667, 0.3383], ["C", 0.8333, 0.0, 0.3383], ["C", 0.6667, 0.1667, 0.3383], ["C", 0.8333, 0.5, 0.3383], ["C", 0.0, 0.8333, 0.3383], ["C", 0.0, 0.3333, 0.3383], ["H", 0.1667, 0.6667, 0.3166], ["H", 0.3333, 0.0, 0.3166], ["H", 0.1667, 0.1667, 0.3166], ["H", 0.3333, 0.5, 0.3166], ["H", 0.5, 0.8333, 0.3166], ["H", 0.5, 0.3333, 0.3166], ["H", 0.6667, 0.6667, 0.3166], ["H", 0.8333, 0.0, 0.3166], ["H", 0.6667, 0.1667, 0.3166], ["H", 0.8333, 0.5, 0.3166], ["H", 0.0, 0.8333, 0.3166], ["H", 0.0, 0.3333, 0.3166], ["Si", 0.9992, 0.4963, 0.9989], ["Si", 0.1638, 0.8314, 0.0014], ["Si", 0.9996, 0.9963, 0.9994], ["Si", 0.163, 0.33, 0.9995], ["Si", 0.3336, 0.6671, 0.0012], ["Si", 0.3306, 0.1682, 0.9994], ["Si", 0.5009, 0.5012, 0.0007], ["Si", 0.6657, 0.8342, 0.0009], ["Si", 0.4984, 0.9986, 0.9998], ["Si", 0.6677, 0.3409, 0.9993], ["Si", 0.8358, 0.6697, 0.0011], ["Si", 0.8351, 0.1681, 0.999], ["C", 0.165, 0.6646, 0.0125], ["C", 0.3328, 0.001, 0.0118], ["C", 0.1642, 0.165, 0.0126], ["C", 0.3319, 0.4981, 0.0121], ["C", 0.5002, 0.8347, 0.0138], ["C", 0.4987, 0.3331, 0.0126], ["C", 0.6676, 0.6682, 0.013], ["C", 0.8338, 0.0004, 0.0119], ["C", 0.6659, 0.1692, 0.0108], ["C", 0.8357, 0.5021, 0.0125], ["C", 0.9996, 0.8334, 0.0138], ["C", 0.9999, 0.3328, 0.0129], ["Si", 0.1658, 0.6656, 0.0509], ["Si", 0.3334, 0.0004, 0.0507], ["Si", 0.1658, 0.1662, 0.0508], ["Si", 0.3327, 0.499, 0.0508], ["Si", 0.5002, 0.8338, 0.0514], ["Si", 0.4996, 0.333, 0.0508], ["Si", 0.6669, 0.667, 0.0512], ["Si", 0.8339, 0.0004, 0.0506], ["Si", 0.6665, 0.1673, 0.0502], ["Si", 0.8341, 0.5003, 0.0508], ["Si", 0.9996, 0.8333, 0.0515], ["Si", 0.0, 0.3332, 0.0508], ["C", 0.1667, 0.5, 0.0636], ["C", 0.3333, 0.8333, 0.0636], ["C", 0.1667, 1.0, 0.0636], ["C", 0.3333, 0.3333, 0.0636], ["C", 0.5, 0.6667, 0.0636], ["C", 0.5, 0.1667, 0.0636], ["C", 0.6667, 0.5, 0.0636], ["C", 0.8333, 0.8333, 0.0636], ["C", 0.6667, 1.0, 0.0636], ["C", 0.8333, 0.3333, 0.0636], ["C", 0.0, 0.6667, 0.0636], ["C", 0.0, 0.1667, 0.0636], ["Si", 0.1667, 0.5, 0.102], ["Si", 0.3333, 0.8333, 0.102], ["Si", 0.1667, 1.0, 0.102], ["Si", 0.3333, 0.3333, 0.102], ["Si", 0.5, 0.6667, 0.102], ["Si", 0.5, 0.1667, 0.102], ["Si", 0.6667, 0.5, 0.102], ["Si", 0.8333, 0.8333, 0.102], ["Si", 0.6667, 1.0, 0.102], ["Si", 0.8333, 0.3333, 0.102], ["Si", 0.0, 0.6667, 0.102], ["Si", 0.0, 0.1667, 0.102], ["C", 0.1667, 0.6667, 0.1148], ["C", 0.3333, 0.0, 0.1148], ["C", 0.1667, 0.1667, 0.1148], ["C", 0.3333, 0.5, 0.1148], ["C", 0.5, 0.8333, 0.1148], ["C", 0.5, 0.3333, 0.1148], ["C", 0.6667, 0.6667, 0.1148], ["C", 0.8333, 0.0, 0.1148], ["C", 0.6667, 0.1667, 0.1148], ["C", 0.8333, 0.5, 0.1148], ["C", 0.0, 0.8333, 0.1148], ["C", 0.0, 0.3333, 0.1148], ["Si", 0.1667, 0.6667, 0.153], ["Si", 0.3333, 0.0, 0.153], ["Si", 0.1667, 0.1667, 0.153], ["Si", 0.3333, 0.5, 0.153], ["Si", 0.5, 0.8333, 0.153], ["Si", 0.5, 0.3333, 0.153], ["Si", 0.6667, 0.6667, 0.153], ["Si", 0.8333, 0.0, 0.153], ["Si", 0.6667, 0.1667, 0.153], ["Si", 0.8333, 0.5, 0.153], ["Si", 0.0, 0.8333, 0.153], ["Si", 0.0, 0.3333, 0.153], ["C", 1.0, 0.5, 0.1656], ["C", 0.1667, 0.8333, 0.1656], ["C", 0.0, 0.0, 0.1656], ["C", 0.1667, 0.3333, 0.1656], ["C", 0.3333, 0.6667, 0.1656], ["C", 0.3333, 0.1667, 0.1656], ["C", 0.5, 0.5, 0.1656], ["C", 0.6667, 0.8333, 0.1656], ["C", 0.5, 1.0, 0.1656], ["C", 0.6667, 0.3333, 0.1656], ["C", 0.8333, 0.6667, 0.1656], ["C", 0.8333, 0.1667, 0.1656], ["Si", 1.0, 0.5, 0.204], ["Si", 0.1667, 0.8333, 0.204], ["Si", 0.0, 0.0, 0.204], ["Si", 0.1667, 0.3333, 0.204], ["Si", 0.3333, 0.6667, 0.204], ["Si", 0.3333, 0.1667, 0.204], ["Si", 0.5, 0.5, 0.204], ["Si", 0.6667, 0.8333, 0.204], ["Si", 0.5, 1.0, 0.204], ["Si", 0.6667, 0.3333, 0.204], ["Si", 0.8333, 0.6667, 0.204], ["Si", 0.8333, 0.1667, 0.204], ["C", 0.1667, 0.6667, 0.2168], ["C", 0.3333, 0.0, 0.2168], ["C", 0.1667, 0.1667, 0.2168], ["C", 0.3333, 0.5, 0.2168], ["C", 0.5, 0.8333, 0.2168], ["C", 0.5, 0.3333, 0.2168], ["C", 0.6667, 0.6667, 0.2168], ["C", 0.8333, 0.0, 0.2168], ["C", 0.6667, 0.1667, 0.2168], ["C", 0.8333, 0.5, 0.2168], ["C", 0.0, 0.8333, 0.2168], ["C", 0.0, 0.3333, 0.2168], ["H", 0.1667, 0.6667, 0.2384], ["H", 0.3333, 0.0, 0.2384], ["H", 0.1667, 0.1667, 0.2384], ["H", 0.3333, 0.5, 0.2384], ["H", 0.5, 0.8333, 0.2384], ["H", 0.5, 0.3333, 0.2384], ["H", 0.6667, 0.6667, 0.2384], ["H", 0.8333, 0.0, 0.2384], ["H", 0.6667, 0.1667, 0.2384], ["H", 0.8333, 0.5, 0.2384], ["H", 0.0, 0.8333, 0.2384], ["H", 0.0, 0.3333, 0.2384], ["O", 0.6256, 0.6478, 0.6329], ["O", 0.8678, 0.6753, 0.6932], ["O", 0.9606, 0.5028, 0.6851], ["Ta", 0.6701, 0.5284, 0.614], ["O", 0.1034, 0.2292, 0.8671], ["O", 0.8164, 0.6521, 0.5881], ["O", 0.5174, 0.0141, 0.5882], ["O", 0.1458, 0.8247, 0.9685], ["O", 0.8847, 0.5394, 0.7433], ["O", 0.798, 0.8167, 0.7425], ["O", 0.7929, 0.7285, 0.8444], ["Ta", 0.9932, 0.6553, 0.6611], ["O", 0.1782, 0.816, 0.6809], ["O", 0.1451, 0.1391, 0.6315], ["Ta", 0.4225, 0.3521, 0.699], ["O", 0.9203, 0.8894, 0.8867], ["Nb", 0.3256, 0.5867, 0.7231], ["Nb", 0.0259, 0.822, 0.9406], ["O", 0.3441, 0.1517, 0.5887], ["O", 0.3718, 0.6721, 0.6887], ["O", 0.894, 0.0163, 0.8409], ["O", 0.8284, 0.557, 0.6393], ["Nb", 0.8737, 0.6888, 0.8752], ["O", 0.4483, 0.4692, 0.6716], ["O", 0.7379, 0.258, 0.7162], ["Ta", 0.1644, 0.5229, 0.6135], ["O", 0.1523, 0.335, 0.5886], ["O", 0.5917, 0.6488, 0.9232], ["O", 0.1382, 0.7578, 0.9199], ["Ta", 0.9444, 0.3258, 0.9381], ["O", 0.9927, 0.4787, 0.9659], ["O", 0.3932, 0.2585, 0.8584], ["Nb", 0.821, 0.8287, 0.7028], ["O", 0.6105, 0.9652, 0.8384], ["O", 0.3207, 0.1778, 0.9663], ["Ta", 0.6619, 0.9823, 0.6141], ["O", 0.5792, 0.9154, 0.9132], ["O", 0.4034, 0.9979, 0.7223], ["O", 0.1684, 0.5731, 0.7341], ["Ta", 0.4998, 0.8275, 0.9471], ["O", 0.2903, 0.2995, 0.9145], ["Nb", 0.1857, 0.1871, 0.9408], ["O", 0.3528, 0.6811, 0.9194], ["O", 0.7398, 0.4805, 0.8694], ["O", 0.614, 0.0115, 0.7569], ["O", 0.1631, 0.851, 0.5881], ["O", 0.6992, 0.8485, 0.7945], ["Nb", 0.8163, 0.4749, 0.7123], ["O", 0.6615, 0.8508, 0.5874], ["O", 0.3104, 0.6529, 0.5878], ["O", 0.6566, 0.7593, 0.6803], ["O", 0.0325, 0.8411, 0.6396], ["O", 0.0071, 0.9809, 0.9663], ["Nb", 0.4889, 0.6698, 0.6565], ["O", 0.6526, 0.8331, 0.9674], ["O", 0.4814, 0.7021, 0.7486], ["Ta", 0.5641, 0.9785, 0.875], ["O", 0.1279, 0.9989, 0.9229], ["O", 0.8352, 0.0266, 0.6325], ["O", 0.1229, 0.6355, 0.6371], ["O", 0.0413, 0.6816, 0.8705], ["O", 0.5363, 0.0214, 0.6803], ["Nb", 0.0081, 0.1747, 0.6158], ["Nb", 0.7262, 0.8668, 0.8329], ["Nb", 0.2974, 0.3766, 0.8581], ["O", 0.0134, 0.4992, 0.5878], ["O", 0.6459, 0.141, 0.6303], ["O", 0.4997, 0.5007, 0.8775], ["O", 0.6757, 0.3842, 0.9668], ["O", 0.7837, 0.0905, 0.8816], ["O", 0.1535, 0.316, 0.9661], ["O", 0.8403, 0.6803, 0.967], ["Nb", 0.1548, 0.9733, 0.616], ["O", 0.6137, 0.7958, 0.8696], ["Nb", 0.9461, 0.0797, 0.8848], ["O", 0.6535, 0.3312, 0.5882], ["Nb", 0.6596, 0.8613, 0.757], ["O", 0.4915, 0.9771, 0.9661], ["O", 0.3387, 0.0306, 0.6358], ["Nb", 0.6146, 0.0624, 0.7179], ["O", 0.9956, 0.1732, 0.9208], ["O", 0.5211, 0.5123, 0.9676], ["O", 0.8379, 0.1508, 0.5883], ["O", 0.0333, 0.3386, 0.6328], ["Nb", 0.6662, 0.5244, 0.9438], ["Nb", 0.3462, 0.9864, 0.6858], ["O", 0.5712, 0.3794, 0.9175], ["O", 0.3061, 0.4202, 0.8248], ["Ta", 0.1881, 0.6571, 0.895], ["O", 0.3128, 0.3975, 0.7227], ["O", 0.0185, 0.0116, 0.5888], ["O", 0.5435, 0.3422, 0.6333], ["O", 0.7899, 0.3022, 0.9222], ["O", 0.6063, 0.4221, 0.7127], ["O", 0.8506, 0.6608, 0.9172], ["O", 0.3664, 0.8329, 0.8768], ["O", 0.2916, 0.5504, 0.8748], ["O", 0.5595, 0.1545, 0.8787], ["O", 0.0719, 0.4759, 0.9099], ["Ta", 0.5589, 0.3326, 0.8805], ["Ta", 0.5078, 0.1772, 0.6146], ["O", 0.3245, 0.5465, 0.6353], ["O", 0.3335, 0.1581, 0.6867], ["O", 0.5179, 0.4954, 0.5877], ["O", 0.9693, 0.9843, 0.6916], ["O", 0.5252, 0.8413, 0.6373], ["Nb", 0.486, 0.6552, 0.8939], ["O", 0.706, 0.9513, 0.7165], ["O", 0.8455, 0.1778, 0.9665], ["O", 0.346, 0.6783, 0.9684]]}, "definitions": "The barrier for holes is the channel's valence edge less the insulator's, and that for electrons is the insulator's conduction edge less the channel's. By our own rule, the glass's valence edge passes over one filled level for every 20 anions, which in oxides usually puts it 0.2 to 0.7 eV under the highest, and with nitrogen can put it further. Its conduction edge passes over up to as many empty levels that are spread over fewer than ten atoms.", "run_times": ["r²SCAN and HSE06 on the channel's crystal (8 atoms): 8 s on 16 vCPUs (Intel Xeon).", "melt, quench and vibrations of the glass with PET-MAD, 6 runs (98 atoms): 1,903 to 2,252 s each on 4 vCPUs (AMD EPYC).", "r²SCAN relaxation of the glass in the DFT code, 6 runs (98 atoms): 242 to 1,054 s each on 16 vCPUs (AMD EPYC, Intel Xeon).", "levels of the glass in the DFT code, once with HSE06 and twice with dielectric-dependent PBE0, 6 runs (98 atoms): 221 to 472 s each on 16 vCPUs (AMD EPYC, Intel Xeon).", "melt and quench of the insulator on the channel with PET-MAD, 10 runs (278 atoms): 1,050 to 1,854 s each on 16 vCPUs (AMD EPYC).", "r²SCAN relaxation of the stack in the DFT code, 10 runs (374 atoms): 316 to 872 s each on 16 vCPUs (Intel Xeon)."]}